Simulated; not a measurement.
{"material": "amorphous In₅₅Sn₂₄Ga₂₁ oxide", "family": "amorphous oxide semiconductors", "design": {"base": "In", "second": "Sn", "second_percent": 24, "third": "Ga", "third_percent": 21, "fourth": null, "fourth_percent": 0}, "nominal_atomic_percent": {"Ga": 8.02, "In": 20.99, "O": 61.83, "Sn": 9.16}, "method": "The learned potential PET-MAD-S 1.6 cooled 6 melts of about 99 atoms (starting temperature 3800 to 4200 K) at 83 to 250 K/ps, with its pressure corrected to DFT's, to 45% of their starting temperature, and then to 300 K in a few ps. r²SCAN+rVV10 then relaxed each glass's atoms and volume at 0 K. Springs kept the hot anions from pairing. So fast a quench leaves more disorder than a real glass has, and the composition may really crystallise or unmix. VASP then calculated the cells in r²SCAN+rVV10 at one k-point, without spin. A cell counts as relaxed if no force is over 0.15 eV/Å. A learned potential proposes how the ions follow a strain or a field, and directions in which it slides are pinned. That can leave one cell's modulus a fifth too high. The moduli are Voigt's averages, an upper bound. Neighbours are counted within 1.32 times the cation's usual distance to its three nearest anions, and their means are over the cations. The mean bond length averages each kind of bond's median. The formation energy is from the elements' crystals and molecules, whose runs had their own cutoff and k-meshes, with no correction. The electrons' responses are plain r²SCAN's. ε∞ is from our DFT code, by perturbation theory on a 3×3×3 mesh, with the cells as VASP had relaxed them. The ions' part of κ is VASP's, with Born charges from a finite field at one k-point. The spectrum is VASP's, of independent electrons on a 3×3×3 mesh, with the empty bands raised by HSE06's shift. Tauc's line is fitted where α is 30,000 to 200,000 per cm, and no gap is given where it ends well below the cells' lowest transitions. The index is at 633 nm, from our DFT code's ε∞, with that spectrum's dispersion.", "check_against_measurements": {"summary": "Against measurements on dense films and bulk glasses of oxides and oxynitrides, this method's mean error, and its root-mean-square error in a change, were: density 1% low and 5% (45 cases); Young's modulus 18% low and 21% (29 cases); index 1% high and 3% (34 cases); dielectric constant κ 3% low and 37% (76 cases); Tauc gap 13% low and 23% (31 cases, and 1 with no value). Over amorphous materials of all sorts, they were 1% high and 2% for 50 bond lengths, and 1% high and 13% for 53 coordination numbers. No formation energy or thermal conductivity was compared. Those cases had ε∞ from VASP's finite field at one k-point, so the index and κ with our DFT code's ε∞ haven't been compared with measurements.", "properties": {"density": {"bar": "met", "least_change_taken_as_resolved": "12%"}, "Young's modulus": {"bar": "missed, with an error in a change of 21% (23% among films), against a bar of 11% and 64% for predicting no change", "least_change_taken_as_resolved": "26%"}, "refractive index": {"bar": "missed, with an error in a change of 4.1% among films, against a bar of 3.5% and 19% for predicting no change", "least_change_taken_as_resolved": "7%"}, "dielectric constant κ": {"bar": "missed, with an error in a change of 37% (45% among films), against a bar of 15% and 90% for predicting no change", "least_change_taken_as_resolved": "57%"}, "mean bond length": {"bar": "missed, with an error in a change of 2.7% among films, against a bar of 2% and 22% for predicting no change", "least_change_taken_as_resolved": "4%"}, "mean coordination number": {"bar": "missed, with an error in a change of 13% (15% among films), against a bar of 10% and 69% for predicting no change", "least_change_taken_as_resolved": "17%"}}}, "density_g_per_cm3": {"mean": 6.508, "standard_error": 0.047, "cells": 6}, "youngs_modulus_gpa": {"mean": 114.739, "standard_error": 4.134, "cells": 6}, "refractive_index": {"mean": 2.118, "standard_error": 0.006, "cells": 4}, "static_dielectric_constant": {"mean": 14.349, "standard_error": 0.198, "cells": 4}, "mean_coordination": {"mean": 5.513, "standard_error": 0.042, "cells": 6}, "mean_bond_length_angstrom": {"mean": 2.091, "standard_error": 0.003, "cells": 6}, "formation_energy_ev_per_atom": {"mean": -1.818, "standard_error": 0.007, "cells": 6}, "reuss_lower_bound_on_youngs_modulus_gpa": 103.192, "neighbours": {"Ga": {"O": {"number": 4.646, "median_distance_angstrom": 1.907}}, "In": {"O": {"number": 5.718, "median_distance_angstrom": 2.161}}, "O": {"Ga": {"number": 0.609, "median_distance_angstrom": 1.907}, "In": {"number": 1.937, "median_distance_angstrom": 2.161}, "Sn": {"number": 0.858, "median_distance_angstrom": 2.063}}, "Sn": {"O": {"number": 5.815, "median_distance_angstrom": 2.063}}}, "notes_on_the_results": {"remarks": ["1 of the 6 melts showed Bragg peaks at first, and ended amorphous only when cooled again, faster.", "HSE06's highest filled and lowest empty levels at Γ, which may be a defect's, lie 2.35, 2.31, 2.52, 2.29 eV apart in the cells. It puts the six levels on each side of the gap 1.11 eV further apart, on average, than r²SCAN does.", "No Tauc gap is given, since the fitted line ends below the cells' lowest transitions.", "The cells' own indices are 2.123, 2.132, 2.102, 2.113, and those cells' mean density is 6.479 g/cm³."]}, "run_times": ["r²SCAN response to a field in our DFT code, 4 runs (97 to 102 atoms): 25 to 36 s each on one H100."]}